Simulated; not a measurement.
{"formula": "Y7Ru2Te2", "space_group": "Imm2", "property": "surface energy and work function", "of": {"face": "(0 1 0)", "terminations": ["Y, with Y at 0.28 Å and Y at 0.82 Å beneath it as cut", "YTe2, with Y at 2.13 Å beneath it as cut"]}, "method": {"name": "r²SCAN on a slab", "program": "dft", "known_error": "In our r²SCAN tests on four faces of Fe and Ni, work functions were 0.25 to 1.0 eV too low, and Fe's mean surface energy matched measurement; other magnets' are untested."}, "notes": ["The slab was started in the crystal's magnetic order, and no other was tried at the face.", "The surface stress is rough: in our test on one face of a metal, it went from 0.8 to 1.9 N/m with the mesh and the thickness.", "The moments are sizes, for each element's outermost atoms, however deep those lie. Each is within a sphere whose radius is about 0.4 of its atom's shortest bond, so a change in that bond at the face changes the value by that alone.", "The cut breaks 16.2 Y–Te (3.17 to 3.24 Å) and 10.8 Y–Y (3.73 to 3.86 Å) bonds per nm², for the two new faces together.", "The slab's two sides differ, so its energy and stress are their means, and any pair of numbers is in the order of the terminations.", "The slab is bare and stoichiometric. A learned potential (PET-OMat) chose its cut and starting positions, from which r²SCAN relaxed it, with its middle held. A reconstruction may have been missed, and no other thickness was tried.", "The values leave out spin–orbit coupling.", "The remaining notes are on the crystal's structure and ground state.", "r²SCAN can give a metal moments that are too large, or that the real one lacks, and can choose the wrong order."], "structure": {"cell": {"a": 3.98, "b": 15.972, "c": 9.331}, "sites": [["Y", "2a", 0, 0, 0], ["Y", "4d", 0, 0.1334, 0.4117], ["Y", "4d", 0, 0.3155, 0.621], ["Y", "4d", 0, 0.3493, 0.2565], ["Ru", "4d", 0, 0.2407, 0.9274], ["Te", "2a", 0, 0, 0.6627], ["Te", "2b", 0, 0.5, 0.7593]], "relaxed_in": "r²SCAN", "starting_structure": "a calculated one from the Open Quantum Materials Database", "slab": {"atoms": 22, "thickness_A": 16.0, "surface_cell": {"a": 3.98, "b": 9.33, "gamma": 90.0}}}, "values": {"mean_surface_energy_J_per_m2": 0.77, "work_function_eV": [3.06, 3.99], "mean_tensile_surface_stress_averaged_over_directions_N_per_m": 0.3, "outer_atoms_move_out_from_slab_middle_A": [{"Y": 0.03}, {"Y": -0.42, "Te": {"least": -0.06, "greatest": 0.04}}], "moment_within_spheres_of_topmost_atoms_μB": [{"Y": 0.03}, {"Y": 0.24}], "their_moment_within_spheres_in_the_crystal_μB": [{"Y": 0.04}, {"Y": 0.31}]}, "ground_state": {"method": "r²SCAN", "program": "dft", "energy_above_hull_meV_per_atom": 2, "magnetic_order": "ferromagnetic"}, "notes_on_the_results": {"notes": ["Another cut of this face gives 0.71 J/m²."]}, "run_times": {"this_property": ["The learned potential PET-OMat, first guess at the structure, which DFT may not use (11 atoms): 7 s on 4 vCPUs (AMD EPYC).", "The learned potential PET-OMat, screening and relaxations of candidate slabs, 3 runs (at most 96 atoms): from 78 s (1 face) to 3.6 min (14 faces) on 16 vCPUs (AMD EPYC), summing to 6.9 min.", "r²SCAN relaxation in a fixed cell, 5 runs (spin-polarised, cell with vacuum): from 3.0 min to 6.4 min (both of those: 22 atoms, 40 k-points, 5 steps) on 16 vCPUs, summing to 23 min.", "r²SCAN relaxation in a fixed cell (22 atoms, 40 k-points, spin-polarised, cell with vacuum, 7 steps): 20 s on one H100 GPU.", "r²SCAN single point, 9 runs (spin-polarised): from 2.1 min (11 atoms, 784 k-points) to 7.3 min (22 atoms, 378 k-points) on 16 vCPUs, summing to 42 min.", "Together these used 19 vCPU-hours and 20 s of an H100.", "These runs were for 5 cuts of its faces together."]}}